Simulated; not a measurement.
{"formula": "SnO2", "space_group": "P4_2/mnm", "property": "a dopant's or impurity's charge states, levels and formation energy", "of": {"defect": "Ir on Sn's site"}, "series": ["Guests on Sn's site in SnO2 (P4_2/mnm)", "Ir on Sn's site in different crystals"], "results": {"r²SCAN": {"method": {"name": "r²SCAN supercell at one k-point, searched from several starting structures in PBEsol, corrected for its size, and set against HSE06's band edges", "program": "VASP 6.6.1 for the supercells and the alignment of the band edges, and our DFT code for the host's permittivities, gap in HSE06 and competing phases, with our own scripts for the search, the relaxations and the size correction", "known_error": "As it's run here, against 33 measured levels of 4d and 5d metals on a site (21 in Si or Ge), this method was 0.18 eV off on average, or 14% of the gap (35% at worst), and mostly too high, where guessing mid-gap is 26% off. Any that it didn't find in the gap (5) count as at its edge. That passed our mark. The tests of the method as it's run here weren't blind: the calculation, and our rules for which values count, were refined after results on those cases had been seen, though nothing was fitted to them. Formation energies were checked only for 8 interstitial 3d metals in Si, and were 0.43 eV (16%) from measured ones on average, and mostly too low.", "formation_energies": "They are VASP's, all lowered by 0.17 eV, which is our DFT code's difference from it on single points at a charge of +1, each with its own elements. That is because VASP's PAW files here are lighter. At a charge of +3 the shifted energy still lies about 0.17 eV above our DFT code's."}, "values": {"host_band_gap_in_HSE06_eV": 2.85, "stable_charges": [3, 2, 1, 0], "transition_levels": [{"charges": "+3/+2", "above_valence_band_eV": 0.08, "below_conduction_band_eV": 2.77}, {"charges": "+2/+1", "above_valence_band_eV": 0.68, "below_conduction_band_eV": 2.18}, {"charges": "+1/0", "above_valence_band_eV": 1.99, "below_conduction_band_eV": 0.86}], "formation_energy_with_fermi_level_at_valence_band_top_eV": {"+3": -2.18, "+2": -2.1, "+1": -1.43, "0": 0.56, "-1": 3.8}, "formation_energy_with_fermi_level_in_mid_gap_eV": 0.0, "growth_for_these_energies": {"favours_the_defect": "most", "chemical_potentials_from_elements_at_0_K_eV": {"Ir": -0.66, "Sn": -3.41}, "in_equilibrium_with": ["solid IrO₂ from the Materials Project"]}, "unpaired_electrons": {"+3": 0, "+2": 1, "+1": 2, "0": 1}, "capture_of_a_carrier": {"charge_before": 0, "captures": "hole", "zero_phonon_line_eV": 1.99, "relaxation_energy_eV": 0.58, "mean_phonon_energy_meV": 79, "huang_rhys_factor": 7.4, "classical_barrier_to_nonradiative_capture_eV": 0.85, "emission_peak_if_radiative_eV": 1.41, "emission_width_at_300_K_eV": 0.53}}, "bader_charges": {"method": "Bader's partition of r²SCAN's density in our DFT code, on VASP's structures and spins, in units of e. They are usually much smaller than formal charges.", "by_the_cell's_charge": {"+3": {"guest": 2.38, "atom_that_it_replaces": 2.63, "nearest_neighbours": [{"element": "O", "count": 6, "mean_charge": -1.0, "in_the_perfect_crystal": -1.31}]}, "+2": {"guest": 2.26, "atom_that_it_replaces": 2.63, "nearest_neighbours": [{"element": "O", "count": 6, "mean_charge": -1.06, "in_the_perfect_crystal": -1.31}]}, "+1": {"guest": 2.12, "atom_that_it_replaces": 2.63, "nearest_neighbours": [{"element": "O", "count": 6, "mean_charge": -1.13, "in_the_perfect_crystal": -1.31}]}, "0": {"guest": 1.87, "atom_that_it_replaces": 2.63, "nearest_neighbours": [{"element": "O", "count": 6, "mean_charge": -1.18, "in_the_perfect_crystal": -1.31}]}}}, "second_code": {"method": "Our DFT code repeated the stable states in r²SCAN as single points on VASP's structures and spins, with its own PAW files and its own energies of the elements. It then searched each for a lower electronic state, with the spin free and the atoms held. The structures, the band edges, any change in a larger supercell and any hydrogen-like estimate are taken from the first calculation, so those aren't checked.", "levels_above_valence_band": {"(+3/+2)": {"VASP_eV": 0.08, "dft_eV": 0.17, "difference_as_percent_of_the_gap": 3.1}, "(+2/+1)": {"VASP_eV": 0.68, "dft_eV": 0.76, "difference_as_percent_of_the_gap": 2.8}, "(+1/0)": {"VASP_eV": 1.99, "dft_eV": 2.07, "difference_as_percent_of_the_gap": 2.8}}, "formation_energy_from_the_elements_in_mid_gap": {"VASP_eV": 2.92, "dft_eV": 2.75, "difference_as_percent": -5.8}, "search_by_charge": {"+3": "It found no state more than 0.05 eV lower.", "+2": "It found no state more than 0.05 eV lower.", "+1": "It found no state more than 0.05 eV lower.", "0": "It found no state more than 0.05 eV lower."}}}, "HSE06": {"method": {"name": "HSE06 supercell at one k-point, with the atoms relaxed from where r²SCAN left them after a search in PBEsol, and also from where the other hybrid did, and corrected for its size", "program": "Our DFT code, after the semilocal runs in VASP 6.6.1, with our own scripts for the search, the relaxations and the size correction", "known_error": "As it's run here, against 33 measured levels of 4d and 5d metals on a site (21 in Si or Ge), this method was 0.12 eV off on average, or 10% of the gap (32% at worst), and mostly too high, where guessing mid-gap is 26% off. Any that it didn't find in the gap (6) count as at its edge. That passed our mark. The tests of the method as it's run here weren't blind: the calculation, and our rules for which values count, were refined after results on those cases had been seen, though nothing was fitted to them."}, "values": {"host_band_gap_eV": 2.86, "stable_charges": [2, 1, 0], "transition_levels": [{"charges": "+2/+1", "above_valence_band_eV": 0.3, "below_conduction_band_eV": 2.56}, {"charges": "+1/0", "above_valence_band_eV": 1.76, "below_conduction_band_eV": 1.1}], "capture_of_a_carrier": {"charge_before": 0, "captures": "hole", "zero_phonon_line_eV": 1.76, "relaxation_energy_eV": 0.65, "mean_phonon_energy_meV": 80, "huang_rhys_factor": 8.1, "classical_barrier_to_nonradiative_capture_eV": 0.48, "emission_peak_if_radiative_eV": 1.11, "emission_width_at_300_K_eV": 0.56}}}, "DD-RSH-CAM": {"method": {"name": "DD-RSH-CAM supercell at one k-point, with the atoms relaxed from where r²SCAN left them after a search in PBEsol, and also from where the other hybrid did, and corrected for its size", "program": "Our DFT code, after the semilocal runs in VASP 6.6.1, with our own scripts for the search, the relaxations and the size correction", "known_error": "As it's run here, against 31 measured levels of 4d and 5d metals on a site (21 in Si or Ge), this method was 0.17 eV off on average, or 13% of the gap (32% at worst), and mostly too high, where guessing mid-gap is 25% off. Any that it didn't find in the gap (6) count as at its edge. That passed our mark. It gave no value for 2 more. The tests of the method as it's run here weren't blind: the calculation, and our rules for which values count, were refined after results on those cases had been seen, though nothing was fitted to them."}, "values": {"host_band_gap_eV": 4.14, "stable_charges": [3, 2, 1, 0, -1], "transition_levels": [{"charges": "+3/+2", "above_valence_band_eV": 0.21, "below_conduction_band_eV": 3.93}, {"charges": "+2/+1", "above_valence_band_eV": 0.94, "below_conduction_band_eV": 3.2}, {"charges": "+1/0", "above_valence_band_eV": 2.46, "below_conduction_band_eV": 1.68}, {"charges": "0/-1", "above_valence_band_eV": 3.79, "below_conduction_band_eV": 0.35}], "capture_of_a_carrier": {"charge_before": 0, "captures": "hole", "zero_phonon_line_eV": 2.46, "relaxation_energy_eV": 0.71, "mean_phonon_energy_meV": 82, "huang_rhys_factor": 8.7, "classical_barrier_to_nonradiative_capture_eV": 1.07, "emission_peak_if_radiative_eV": 1.74, "emission_width_at_300_K_eV": 0.59}}}}, "agreement": "The functionals r²SCAN, HSE06 and DD-RSH-CAM agree that this defect can turn positive (a donor level), but not on whether it can also turn negative (an acceptor level): in r²SCAN it is stable at a charge of +3, +2, +1 and 0; in HSE06 at +2, +1 and 0; in DD-RSH-CAM at +3, +2, +1, 0 and −1. A level counts here however deep it is, and needn't dope the crystal. Of the levels that can be compared, (+2/+1) differs most: r²SCAN, HSE06 and DD-RSH-CAM put it 24%, 10% and 23% of the way up their gaps, and differ by 14% of the gap. These results aren't independent: the hybrids start from r²SCAN's structures and spins, or from each other's, and try no other charge, and r²SCAN takes HSE06's band edges.", "formation_energy_from_the_elements_in_mid_gap": {"about": "The guest comes from its element at 0 K, and any atom that it replaces returns to its own, so no compound limits their chemical potentials. The Fermi level is in the middle of HSE06's gap, and each method has its own lowest charge there. The elements have r²SCAN's structures and magnetic orders in each method, but for weak moments and moves worth under 0.05 eV, and any change that r²SCAN found in a larger supercell is added in each. Unless it's noted otherwise, the r²SCAN and rev-vdW-DF2 values are VASP's, shifted by our DFT code's difference from it on single points in r²SCAN. The HSE06 value comes from the same code and supercells as its levels, with no dispersion forces. The rev-vdW-DF2 value comes from single points in VASP on r²SCAN's structures and spins, at each charge within 0.5 eV of the lowest in r²SCAN. HSE06's and rev-vdW-DF2's formation energies haven't been checked against measurements. HSE06's value rests on elemental Ir, and a hybrid is poorly suited to a metal with partly filled d bands.", "r²SCAN": {"program": "VASP, shifted towards our DFT code", "charge": 1, "energy_eV": 2.75}, "HSE06": {"program": "our DFT code", "charge": 1, "energy_eV": 2.78, "by_charge_with_fermi_level_at_valence_band_top_eV": {"+2": 1.05, "+1": 1.35, "0": 3.11}}, "rev-vdW-DF2": {"program": "VASP, shifted towards our DFT code", "charge": 1, "energy_eV": 2.44}, "agreement": {"on_the_sign": "they agree", "spread_eV": 0.34, "spread_as_percent_of_the_mean_size": 13}}, "explaining_quantities": {"about": "These are for the first supercell, and the charges that came out stable, except those whose energy is only an estimate. Each functional relaxes from the last one's structure, and stops once it's predicted to gain under 8 meV more (16 in r²SCAN, after its first step), so distances may be a few hundredths of an Å off its own minimum, or still the last one's. One k-point can split bonds that should be equal, by as much as 6% for a soft centre in a narrow gap, and so a splitting of that size doesn't show a real distortion. A guest's move off its site may be false too. Orbitals are Kohn–Sham ones at the supercell's one k-point, which misses the band edges, and count from that functional's own valence-band top with no correction for the cell's charge, so they aren't transition levels. The nearest atoms needn't all be bonded.", "host_band_edges_on_r²SCAN's_structure_with_the_mean_potentials_aligned": {"r²SCAN": {"valence_band_top_eV": 0.0, "conduction_band_bottom_eV": 1.8}, "HSE06": {"valence_band_top_eV": -0.92, "conduction_band_bottom_eV": 1.93}}, "host_static_permittivity_in_r²SCAN_principal_values": [9.6, 12.0, 12.0], "r²SCAN": {"moments_and_shares": "within VASP's atomic spheres", "nearest_atoms_of_the_replaced_atom_Å": {"O": [2.06, 2.06, 2.07, 2.07, 2.07, 2.07]}, "by_charge": {"+3": {"nearest_atoms_Å": {"O": [1.88, 1.88, 1.95, 1.95, 1.95, 1.95]}, "guest_off_its_site_Å": 0.0, "largest_move_of_a_host_atom_Å": 0.18, "the_cell's_moment_μB": 0, "highest_filled_orbital": {"eV": -0.25, "percent_on_the_guest": 1}, "lowest_empty_orbital": {"eV": -0.16, "percent_on_the_guest": 42}}, "+2": {"nearest_atoms_Å": {"O": [1.91, 1.91, 1.97, 1.97, 1.97, 1.97]}, "guest_off_its_site_Å": 0.0, "largest_move_of_a_host_atom_Å": 0.15, "the_cell's_moment_μB": 1, "moment_on_the_guest_μB": 0.54, "highest_filled_orbital": {"eV": -0.22, "percent_on_the_guest": 17}, "lowest_empty_orbital": {"eV": 0.21, "percent_on_the_guest": 47}}, "+1": {"nearest_atoms_Å": {"O": [1.96, 1.96, 1.99, 1.99, 1.99, 1.99]}, "guest_off_its_site_Å": 0.0, "largest_move_of_a_host_atom_Å": 0.1, "the_cell's_moment_μB": 2, "moment_on_the_guest_μB": 1.16, "highest_filled_orbital": {"eV": 0.12, "percent_on_the_guest": 45}, "lowest_empty_orbital": {"eV": 1.12, "percent_on_the_guest": 60}}, "0": {"nearest_atoms_Å": {"O": [1.99, 2.0, 2.03, 2.04, 2.04, 2.04]}, "guest_off_its_site_Å": 0.01, "largest_move_of_a_host_atom_Å": 0.07, "the_cell's_moment_μB": 1, "moment_on_the_guest_μB": 0.69, "highest_filled_orbital": {"eV": 1.33, "percent_on_the_guest": 63}, "lowest_empty_orbital": {"eV": 2.03, "percent_on_the_guest": 70}}}}, "HSE06": {"moments_and_shares": "Hirshfeld's and Voronoi's, in our DFT code", "nearest_atoms_of_the_replaced_atom_Å": {"O": [2.06, 2.06, 2.06, 2.06, 2.06, 2.06]}, "by_charge": {"+2": {"nearest_atoms_Å": {"O": [1.88, 1.88, 1.94, 1.94, 1.94, 1.94]}, "guest_off_its_site_Å": 0.01, "largest_move_of_a_host_atom_Å": 0.18, "the_cell's_moment_μB": 1, "moment_on_the_guest_μB": 0.55, "highest_filled_orbital": {"eV": -0.14, "percent_on_the_guest": 30}, "lowest_empty_orbital": {"eV": 1.42, "percent_on_the_guest": 42}}, "+1": {"nearest_atoms_Å": {"O": [1.94, 1.94, 1.97, 1.97, 1.97, 1.97]}, "guest_off_its_site_Å": 0.01, "largest_move_of_a_host_atom_Å": 0.12, "the_cell's_moment_μB": 2, "moment_on_the_guest_μB": 1.21, "highest_filled_orbital": {"eV": 0.17, "percent_on_the_guest": 34}, "lowest_empty_orbital": {"eV": 2.5, "percent_on_the_guest": 53}}, "0": {"nearest_atoms_Å": {"O": [1.98, 1.98, 2.01, 2.02, 2.02, 2.02]}, "guest_off_its_site_Å": 0.01, "largest_move_of_a_host_atom_Å": 0.08, "the_cell's_moment_μB": 1, "moment_on_the_guest_μB": 0.71, "highest_filled_orbital": {"eV": 1.38, "percent_on_the_guest": 51}, "lowest_empty_orbital": {"eV": 3.48, "percent_on_the_guest": 63}}}}, "DD-RSH-CAM": {"moments_and_shares": "Hirshfeld's and Voronoi's, in our DFT code", "nearest_atoms_of_the_replaced_atom_Å": {"O": [2.06, 2.06, 2.06, 2.06, 2.07, 2.07]}, "by_charge": {"+3": {"nearest_atoms_Å": {"O": [1.89, 1.9, 1.94, 1.94, 1.94, 1.94]}, "guest_off_its_site_Å": 0.01, "largest_move_of_a_host_atom_Å": 0.17, "the_cell's_moment_μB": 0, "highest_filled_orbital": {"eV": -0.16, "percent_on_the_guest": 1}, "lowest_empty_orbital": {"eV": 2.71, "percent_on_the_guest": 24}}, "+2": {"nearest_atoms_Å": {"O": [1.86, 1.96, 1.96, 1.96, 1.96, 1.96]}, "guest_off_its_site_Å": 0.11, "largest_move_of_a_host_atom_Å": 0.22, "the_cell's_moment_μB": 1, "moment_on_the_guest_μB": 1.11, "highest_filled_orbital": {"eV": -0.11, "percent_on_the_guest": 32}, "lowest_empty_orbital": {"eV": 3.54, "percent_on_the_guest": 10}}, "+1": {"nearest_atoms_Å": {"O": [1.94, 1.94, 1.96, 1.97, 1.97, 1.97]}, "guest_off_its_site_Å": 0.01, "largest_move_of_a_host_atom_Å": 0.13, "the_cell's_moment_μB": 2, "moment_on_the_guest_μB": 1.32, "highest_filled_orbital": {"eV": 0.06, "percent_on_the_guest": 40}, "lowest_empty_orbital": {"eV": 3.95, "percent_on_the_guest": 56}}, "0": {"nearest_atoms_Å": {"O": [1.98, 1.98, 2.02, 2.02, 2.02, 2.02]}, "guest_off_its_site_Å": 0.01, "largest_move_of_a_host_atom_Å": 0.08, "the_cell's_moment_μB": 1, "moment_on_the_guest_μB": 0.77, "highest_filled_orbital": {"eV": 1.34, "percent_on_the_guest": 50}, "lowest_empty_orbital": {"eV": 5.08, "percent_on_the_guest": 66}}, "-1": {"nearest_atoms_Å": {"O": [2.06, 2.07, 2.07, 2.07, 2.07, 2.07]}, "guest_off_its_site_Å": 0.01, "largest_move_of_a_host_atom_Å": 0.04, "the_cell's_moment_μB": 0, "highest_filled_orbital": {"eV": 2.29, "percent_on_the_guest": 63}, "lowest_empty_orbital": {"eV": 5.34, "percent_on_the_guest": 1}}}}}, "structure": {"host": {"relaxed_in": "r²SCAN", "relaxed_by": "our DFT code", "cell": {"a": 4.759, "c": 3.201}, "sites": [["Sn", "2a", 0, 0, 0], ["O", "4f", 0.3059, 0.3059, 0]], "starting_structure": "a measured one from the Crystallography Open Database"}, "defect_in_r²SCAN": {"supercell_vectors_Å": [[9.519, 0.0, 0.0], [0.0, 9.519, 0.0], [0.0, 0.0, 9.603]], "the_16_nearest_atoms_from_the_guest_by_charge_Å": {"+3": [["O", -1.33, -1.33, 0.0], ["O", 1.33, 1.33, 0.0], ["O", -0.88, 0.88, 1.5], ["O", 0.88, -0.88, -1.5], ["O", -0.88, 0.88, -1.5], ["O", 0.88, -0.88, 1.5], ["Sn", 0.0, 0.0, -3.23], ["Sn", 0.0, 0.0, 3.23], ["O", -3.29, 1.45, 0.0], ["O", 1.45, -3.29, 0.0], ["O", -1.44, 3.3, 0.0], ["O", 3.3, -1.45, 0.0], ["Sn", -2.41, 2.41, -1.59], ["Sn", 2.41, -2.41, 1.59], ["Sn", -2.41, 2.42, 1.59], ["Sn", 2.42, -2.41, -1.59]], "+2": [["O", 1.36, 1.35, 0.0], ["O", -1.35, -1.36, 0.0], ["O", -0.88, 0.88, 1.52], ["O", -0.89, 0.89, -1.52], ["O", 0.89, -0.89, -1.52], ["O", 0.89, -0.89, 1.52], ["Sn", 0.0, 0.0, -3.22], ["Sn", 0.0, 0.0, 3.22], ["O", -3.3, 1.45, 0.0], ["O", -1.45, 3.3, 0.0], ["O", 1.45, -3.3, 0.0], ["O", 3.3, -1.45, 0.0], ["Sn", -2.4, 2.4, -1.59], ["Sn", -2.4, 2.4, 1.59], ["Sn", 2.4, -2.4, 1.59], ["Sn", 2.4, -2.4, -1.59]], "+1": [["O", 1.39, 1.39, 0.0], ["O", -1.38, -1.39, 0.0], ["O", -0.89, 0.89, -1.54], ["O", -0.89, 0.89, 1.54], ["O", 0.89, -0.89, -1.54], ["O", 0.89, -0.89, 1.54], ["Sn", 0.0, 0.0, -3.21], ["Sn", 0.0, 0.0, 3.21], ["O", -1.45, 3.3, 0.0], ["O", -3.3, 1.45, 0.0], ["O", 1.46, -3.31, 0.0], ["O", 3.31, -1.46, 0.0], ["Sn", -2.38, 2.38, -1.59], ["Sn", -2.38, 2.38, 1.59], ["Sn", 2.38, 2.37, -1.61], ["Sn", -2.37, -2.38, -1.61]], "0": [["O", 1.41, 1.41, -0.01], ["O", -1.41, -1.42, -0.01], ["O", -0.91, 0.9, 1.58], ["O", 0.91, -0.91, 1.58], ["O", -0.9, 0.9, -1.59], ["O", 0.91, -0.91, -1.59], ["Sn", 0.01, 0.0, 3.2], ["Sn", 0.0, 0.0, -3.21], ["O", -1.45, 3.31, -0.01], ["O", -3.31, 1.46, -0.01], ["O", 1.46, -3.31, -0.01], ["O", 3.32, -1.46, -0.01], ["Sn", 2.37, 2.36, 1.59], ["Sn", -2.36, 2.37, 1.58], ["Sn", -2.36, -2.37, 1.6], ["Sn", -2.36, 2.37, -1.6]]}}}, "notes": {"on all the methods": ["Charges from +3 to −3 were calculated, in a supercell of 72 atoms whose images lie 9.5 Å apart. There, at one mean-value k-point, away from Γ, VASP relaxed 47 defect structures with PBEsol, and then, with r²SCAN, the best at each charge that the defect held. A relaxation stops, often at its first step in the second functional, once it is predicted to gain under 4 meV more in the first or 8 meV in the second (16 after its first step), and that gain is counted. One that runs out of steps may have up to 50 meV left. The size correction (after Kumagai and Oba) uses a static permittivity of 9.6 to 12.0 by axis. Of the structures in PBEsol, 20 began from random distortions, at charges of +3, +2, +1, 0 and −1. Where PBEsol left other forms near the best there, the lowest few were relaxed in r²SCAN too. That stage found no clearly lower state that is counted.", "With r²SCAN, VASP also ran the states that are stable or nearly so in a larger supercell, of 144 atoms whose images lie 13.5 Å apart, but not every run there finished and came to rest. So they all keep the first cell's energies.", "Only the nearest neighbours are listed, so longer bonds may be left out.", "Every value leaves out spin–orbit coupling, which in r²SCAN hardly changes the host's gap. It is strong in the 5d shell of Ir, so any level or spin that involves that shell is less sure.", "The host was relaxed with its symmetry kept. On a coarser k-mesh that both codes took, VASP's gap with the supercell's PAW files differs from our DFT code's in HSE06 by −0.016 eV (−0.5%), and in DD-RSH-CAM by −0.038 eV (−0.9%).", "DD-RSH-CAM's share of exact exchange comes from the electronic permittivity in r²SCAN, and wasn't made self-consistent. Fitted to the screening in the random-phase approximation on r²SCAN's bands, its inverse range is 1.46 Å⁻¹.", "The search can still miss a lower structure. In 91 settled defects of a random sample, twelve further random starting structures at each charge that they held lowered the least energy at some Fermi level by over 0.1 eV in 11, in r²SCAN's first supercell. The median of those falls was 0.4 eV (17% of the gap), and the largest 1.9 eV. Counting unstable charges too, 27 of 424 states fell by over 0.1 eV. This record's values include no such further random structures.", "To scale any error here, 0.1 eV is 3.5% of this crystal's gap in HSE06. The tests and other runs of ours that the methods' notes cite mostly used earlier builds of the programs."], "on r²SCAN": ["Aligned by the mean electrostatic potential, HSE06's valence-band top lies 0.92 eV below r²SCAN's, and its conduction-band bottom 0.13 eV above r²SCAN's, whose gap is 1.80 eV with the supercell's settings. Unless it is said below, a deep level stays put while those edges move, so its depth changes by that edge's shift.", "No negative state was found to be stable in the gap (though the crossing (0/−1) lies only 0.38 eV inside the conduction band).", "At a charge of 0, with one unpaired electron and 71% of the atoms' spin on one Ir, it has 6 O at 1.99 to 2.04 Å, where Sn had 6 O at 2.06 Å. At a charge of +1, with two unpaired electrons and 61% of the atoms' spin on one Ir, it has 6 O at 1.96 to 1.99 Å, where Sn had 6 O at 2.06 Å. At a charge of +2, with one unpaired electron and 51% of the atoms' spin on one Ir, it has 6 O at 1.91 to 1.97 Å, where Sn had 6 O at 2.06 Å. At a charge of +3, it has 6 O at 1.88 to 1.95 Å, where Sn had 6 O at 2.06 Å.", "At a charge of 0 the defect can capture a hole from the valence-band top, which frees 1.99 eV. The atoms then move, by 0.8 amu^½ Å in mass-weighted distance, and give 0.58 eV to phonons, so the emission peaks at 1.41 eV. Of that relaxation, 0.30 eV is the correction for the cell's size, mostly for the ions' polarisation beyond it. The motion and its forces are only those within the cell. By the forces that set off that motion, the phonons' mean energy is 79 meV, and so the Huang–Rhys factor is 7.4. That makes the band 0.51 eV wide at half its height in the cold, and 0.53 eV at 300 K. The two states' parabolas cross 0.85 eV up, which is the classical barrier to capture without light. Any error in HSE06's gap passes into these energies. Stiff modes rule the phonons' mean energy, so the Huang–Rhys factor is a lower bound. This isn't the light of a transition within Ir's own d or f shells, which wasn't calculated. The hole is taken from its band's edge, though by this method it first traps itself in this crystal, by 0.19 eV, which would lower the zero-phonon line by as much. In our tests of an earlier version of this method in GaN, emission peaks were 0.15 to 0.9 eV too low, or 4 to 26% of its gap.", "Where Ir has a partly filled d or f shell, its levels are less sure, since r²SCAN misplaces such a shell. That near the valence-band top, and at so high a charge, (+3/+2) may not lie in the gap at all, given the error of the correction for the cell's size.", "O₂ is taken as no richer than at 1000 K and 1 bar, and all else is at 0 K. With the Fermi level less than 1.43 eV above the valence-band top its energy is below zero, so it would form until it had pushed the Fermi level back.", "The level (+3/+2) lies inside r²SCAN's own valence band, and would leave the gap if it moved with that edge to HSE06's. The level (+2/+1) lies inside r²SCAN's own valence band, and would leave the gap if it moved with that edge to HSE06's. By this method, the last hole at a charge of +3 is bound hardly more deeply, if at all, than one that traps itself in the perfect crystal, which gains 0.19 eV with its self-interaction avoided. So it may belong or pass to the host, and that charge may not be stable. HSE06 often makes so wide a gap too narrow, by a few tenths of an eV or, in the widest, by over 2 eV, so levels may lie further from one edge or both than is given, and one just inside the true gap may be missed. The edges' error also passes into the formation energies of charged states, and of those with a shallow or localised carrier.", "The chemical potentials rest on energies at 0 K in r²SCAN, by our DFT code, of the elements, the host and any competing phases, each relaxed within its symmetry and searched for lower magnetic states in small cells. Those phases were picked from lists of known and predicted crystals by earlier calculations and learned potentials' estimates, so one may have been missed. Unmeasured cells that seem to be only the host with a little of the guest weren't counted.", "The formation energy depends only on the difference between the two chemical potentials, and other pairs may give the same."], "on HSE06": ["Our DFT code then relaxed the perfect cell and six of the defect's structures in HSE06, on the same lattice. The perfect cell's atoms hardly moved. The valence-band top and the gap of 2.86 eV are HSE06's by our DFT code for the crystal's own cell, whose atoms were relaxed likewise, but on a k-mesh and with its symmetry kept. That widened the gap by 0.01 eV.", "At each structure's end our DFT code searched for a lower electronic state, with the net spin free. The atoms were held in that search, so it can miss a state that is lower only once they have moved. For the states that count it found none more than 0.03 eV lower.", "At a charge of +3 the defect was also relaxed from the structure and spin that it has in DD-RSH-CAM, which gave the state that counts, whose gain on relaxing is from there.", "As the Fermi level rises through the gap, the defect's charge goes from +2 to +1, then 0. (+2/+1) lies 0.30 eV above the valence-band top and 2.56 eV below the conduction-band bottom. (+1/0) lies 1.76 eV above the valence-band top and 1.10 eV below the conduction-band bottom. No negative state was found to be stable in the gap (though the crossing (0/−1) lies only 0.18 eV inside the conduction band).", "Counting from the valence-band top, the study from r²SCAN's energies, in HSE06's gap of 2.85 eV on r²SCAN's structure, has (+3/+2) at 0.08 eV; (+2/+1) at 0.68 eV; (+1/0) at 1.99 eV.", "At a charge of 0, with one unpaired electron and 70% of the atoms' spin on one Ir, it has 6 O at 1.98 to 2.02 Å, where Sn had 6 O at 2.06 Å. At a charge of +1, with two unpaired electrons and 61% of the atoms' spin on one Ir, it has 6 O at 1.94 to 1.97 Å, where Sn had 6 O at 2.06 Å. At a charge of +2, with one unpaired electron and 47% of the atoms' spin on one Ir, it has 6 O at 1.88 to 1.94 Å, where Sn had 6 O at 2.06 Å.", "The defect's own relaxation in HSE06 gained 0.27 eV at +3, 0.07 eV at +2, 0.03 eV at +1, 0.02 eV at 0 and 0.01 eV at −1.", "At a charge of 0 the defect can capture a hole from the valence-band top, which frees 1.76 eV. The atoms then move, by 0.9 amu^½ Å in mass-weighted distance, and give 0.65 eV to phonons, so the emission peaks at 1.11 eV. Of that relaxation, 0.32 eV is the correction for the cell's size, mostly for the ions' polarisation beyond it. The motion and its forces are only those within the cell. By the forces that set off that motion, the phonons' mean energy is 80 meV, and so the Huang–Rhys factor is 8.1. That makes the band 0.54 eV wide at half its height in the cold, and 0.56 eV at 300 K. The two states' parabolas cross 0.48 eV up, which is the classical barrier to capture without light. Any error in HSE06's gap passes into these energies. Stiff modes rule the phonons' mean energy, so the Huang–Rhys factor is a lower bound. This isn't the light of a transition within Ir's own d or f shells, which wasn't calculated. This hybrid's light, as it's calculated here, wasn't checked against measurement.", "Where Ir has a partly filled d or f shell, its levels are less sure, since its starting structures and spins come from semilocal functionals, and a hybrid too can misplace such a shell.", "HSE06 often makes so wide a gap too narrow, by a few tenths of an eV or, in the widest, by over 2 eV, so levels may lie further from one edge or both than is given, and one just inside the true gap may be missed."], "on DD-RSH-CAM": ["Our DFT code then relaxed the perfect cell and six of the defect's structures in DD-RSH-CAM, on the same lattice. The perfect cell's atoms moved by up to 0.01 Å, which gained 0.02 eV, and the defect's structures were given the same moves beforehand. The valence-band top and the gap of 4.14 eV are DD-RSH-CAM's by our DFT code for the crystal's own cell, whose atoms were relaxed likewise, but on a k-mesh and with its symmetry kept. That widened the gap by 0.02 eV. DD-RSH-CAM's share of exact exchange falls from 100% at short range to 24% at long range, which is the inverse of the crystal's electronic permittivity, and is half way between at 0.3 Å.", "At each structure's end our DFT code searched for a lower electronic state, with the net spin free. The atoms were held in that search, so it can miss a state that is lower only once they have moved. At a charge of +3 the state that counts is that search's, with opposed moments and no net spin, and lies 0.29 eV below the state with no net spin from which the search began, which is part of its gain on relaxing.", "At a charge of +3 the defect was also relaxed from the structure and spin that it has in HSE06, which gave no clearly lower state that it holds tightly.", "As the Fermi level rises through the gap, the defect's charge goes from +3 to +2, then +1, then 0, then −1. (+3/+2) lies 0.21 eV above the valence-band top and 3.93 eV below the conduction-band bottom. (+2/+1) lies 0.94 eV above the valence-band top and 3.20 eV below the conduction-band bottom. (+1/0) lies 2.46 eV above the valence-band top and 1.68 eV below the conduction-band bottom. (0/−1) lies 3.79 eV above the valence-band top and 0.35 eV below the conduction-band bottom.", "Counting from the valence-band top, the study from r²SCAN's energies, in HSE06's gap of 2.9 eV, has (+3/+2) at 0.08 eV; (+2/+1) at 0.68 eV; (+1/0) at 1.99 eV. That puts (+3/+2) 2.77 eV, (+2/+1) 2.18 eV and (+1/0) 0.86 eV below HSE06's conduction-band bottom.", "At a charge of −1, it has 6 O at 2.07 Å, where Sn had 6 O at 2.06 Å. At a charge of 0, with one unpaired electron and 75% of the atoms' spin on one Ir, it has 6 O at 1.98 to 2.02 Å, where Sn had 6 O at 2.06 Å. At a charge of +1, with two unpaired electrons and 66% of the atoms' spin on one Ir, it has 6 O at 1.94 to 1.97 Å, where Sn had 6 O at 2.06 Å. At a charge of +2, with one unpaired electron and 71% of the atoms' spin on one Ir and one O, it has 6 O at 1.86 to 1.96 Å, where Sn had 6 O at 2.06 Å. At a charge of +3, it has 6 O at 1.89 to 1.94 Å, where Sn had 6 O at 2.06 Å.", "The defect's own relaxation in DD-RSH-CAM gained 0.63 eV at +3, 0.29 eV at +2, 0.05 eV at +1, 0.02 eV at 0 and 0.01 eV at −1.", "At a charge of 0 the defect can capture a hole from the valence-band top, which frees 2.46 eV. The atoms then move, by 0.9 amu^½ Å in mass-weighted distance, and give 0.71 eV to phonons, so the emission peaks at 1.74 eV. Of that relaxation, 0.32 eV is the correction for the cell's size, mostly for the ions' polarisation beyond it. The motion and its forces are only those within the cell. By the forces that set off that motion, the phonons' mean energy is 82 meV, and so the Huang–Rhys factor is 8.7. That makes the band 0.57 eV wide at half its height in the cold, and 0.59 eV at 300 K. The two states' parabolas cross 1.1 eV up, which is the classical barrier to capture without light. Any error in DD-RSH-CAM's gap passes into these energies. Stiff modes rule the phonons' mean energy, so the Huang–Rhys factor is a lower bound. This isn't the light of a transition within Ir's own d or f shells, which wasn't calculated. This hybrid's light, as it's calculated here, wasn't checked against measurement.", "Where Ir has a partly filled d or f shell, its levels are less sure, since its starting structures and spins come from semilocal functionals, and a hybrid too can misplace such a shell. That near the valence-band top, and at so high a charge, (+3/+2) may not lie in the gap at all, given the error of the correction for the cell's size.", "In the study in r²SCAN, the last hole at a charge of +3 is bound hardly more deeply, if at all, than one that traps itself in the perfect crystal, which gains 0.19 eV with its self-interaction avoided. So it may belong or pass to the host, and that charge may not be stable. In our tests on oxides of Zn, Cd or main-group metals, DD-RSH-CAM's gap was usually wider than the measured one, in nine of them by 0.7 eV on average. So this gap may be too wide, and levels may lie nearer one edge or both than is given.", "The search can miss holes that are trapped on separate anions, and the hybrid was given a further start for them only where its notes say so, on one choice of atoms. So a state with several holes may lie lower than any here, by some tenths of an eV or more, which would move or add levels on the valence band's side."]}, "run_times": ["HSE06 single point, with a search for lower states, in our DFT code, 2 runs (72 atoms): 282 to 1,317 s each on 8 vCPUs (AMD EPYC, Intel Xeon).", "HSE06 relaxation, with a search for lower states, in our DFT code, 3 runs (72 atoms): 135 to 3,090 s each on 8 vCPUs (AMD EPYC, Intel Xeon).", "HSE06 band edges of the host in our DFT code (6 atoms): 7 s on 16 vCPUs (AMD EPYC).", "HSE06 relaxation of the host's own cell in our DFT code (6 atoms): 16 s on 8 vCPUs (AMD EPYC).", "HSE06 band edges of the host in our DFT code (6 atoms): 15 s on 8 vCPUs (AMD EPYC).", "HSE06 relaxation, with a search for lower states, in our DFT code, 4 runs (72 atoms): 19 to 26 s each on one H200.", "DD-RSH-CAM single point, with a search for lower states, in our DFT code, 2 runs (72 atoms): 334 to 730 s each on 8 vCPUs (AMD EPYC).", "DD-RSH-CAM relaxation, with a search for lower states, in our DFT code, 7 runs (72 atoms): 217 to 13,949 s each on 8 vCPUs (AMD EPYC, Intel Xeon).", "DD-RSH-CAM band edges of the host in our DFT code (6 atoms): 11 s on 16 vCPUs (AMD EPYC).", "DD-RSH-CAM relaxation of the host's own cell in our DFT code (6 atoms): 16 s on 8 vCPUs (AMD EPYC).", "DD-RSH-CAM band edges of the host in our DFT code (6 atoms): 15 s on 8 vCPUs (AMD EPYC).", "HSE06 single point of a reference in our DFT code, 2 runs (1 to 2 atoms): 20 to 22 s each on 8 vCPUs (AMD EPYC).", "r²SCAN single point, with a search for lower states, in our DFT code, 5 runs (72 atoms): 51 to 272 s each on 8 vCPUs (AMD EPYC, Intel Xeon).", "r²SCAN single point of a reference in our DFT code, 2 runs (1 to 2 atoms): 4 to 5 s each on 8 vCPUs (AMD EPYC)."]}